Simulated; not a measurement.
{"formula": "TbVO4", "space_group": "I4_1/amd", "property": "Bader charges", "method": {"name": "r²SCAN, with Bader's analysis of the density", "program": "our DFT code", "known_error": "In our tests on ten compounds of lanthanides with 4f in the core, our DFT code's charge on the lanthanide was 0.03 to 0.08 e higher than VASP's, and no other element's differed by more."}, "notes": ["A Bader charge is not an oxidation state: in a salt it's usually smaller, and in an alloy it also counts how the atoms share the space.", "Our own script averages the atoms' charges, and gives any maximum of the density on a bond between two like atoms of a non-metal or metalloid to those atoms.", "The remaining notes are on the crystal's structure and ground state.", "Tb is calculated as trivalent, with its 4f electrons held in the core, so their moment and levels are left out. Its PAW file is pslibrary's, regenerated with an added f projector that was set by agreement with VASP.", "Tb's filled 4f level can really lie above the anions' bands, and narrow the gap greatly.", "The gap in r²SCAN is usually too narrow, unless a real 4f level lies inside it."], "structure": {"origin_choice": 2, "cell": {"a": 7.157, "c": 6.291}, "sites": [["Tb", "4a", 0, 0.75, 0.125], ["V", "4b", 0, 0.25, 0.375], ["O", "16h", 0, 0.0667, 0.2015]], "relaxed_in": "r²SCAN", "starting_structure": "a measured one from the Crystallography Open Database"}, "values": {"mean_charges_e": {"Tb": 2.28, "V": 2.27, "O": -1.14}, "mean_basin_volumes_Å3": {"Tb": 13.3, "V": 7.4, "O": 15.0}}, "ground_state": {"method": "r²SCAN", "program": "our DFT code", "energy_above_hull_meV_per_atom": 0, "magnetic_order_without_4f_moments": "none"}, "notes_on_the_results": {"notes": ["The remaining notes are on the crystal's structure and ground state.", "An estimate puts this formula's other structure higher. It rests on a stored DFT result in our DFT code's r²SCAN+rVV10, shifted by a fit to the scale of our DFT code's r²SCAN. Only the shift depends on a structure that a learned potential relaxed."]}, "run_times": {"this_property": ["Our DFT code, r²SCAN single point with Bader charges (12 atoms, 256 k-points): 12 s on 4 vCPUs (AMD EPYC)."]}}